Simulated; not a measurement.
{"film": "amorphous In–Ga oxide (In:Ga = 2:1)", "defect": "one added H", "series": "Added H atoms in amorphous In–Ga oxide (In:Ga = 2:1), from site to site", "method": "Plane-wave PAW DFT in our DFT code, at the one k-point (¼, ¼, ¼) and at the film's own fixed lattice. r²SCAN found the structures, with the middle of a smooth cutoff at 330 eV in the searches and then at 540 eV. HSE06, DD-PBE0 and HISS are single points at those structures, at 510 eV. DD-PBE0 has 1/ε∞ = 0.259 of exact exchange, by the film's calculated ε∞, and HISS is a double range-separated hybrid. An even number of electrons was relaxed without spin, and then tested for a lower magnetic state in r²SCAN, but in the hybrids only at saddles with a narrow gap. \"HSE06, relaxed\" is no single point, but has each structure converged again in HSE06. At each charge DFT relaxed starting structures about the site, and for a full shell that stayed there a learned potential proposed more. The lowest form at the site was taken, which needn't be the lowest in the cell. Where hops were searched, it then settled, step by step, into any lower minimum that it reaches with its electrons kept, either over less than 0.2 eV or, if that minimum is no hop away, by a way no higher than its lowest hop. Values are for the settled form unless they say otherwise. H was searched throughout one sphere, of radius 3.5 Å about an O, so its forms lie at different places. At +1 it's a hydroxyl. At −1 it was searched as H⁻ on metal, and separately as a hydroxyl beside two electrons that metals trap within 4.2 Å of the H, and a level takes the lower of those in each method unless it says otherwise. That second search mostly began by drawing two metals together as the O between them made way. It had no learned potential, hops or settling, so how fast its form arises is unknown, and charge 0 wasn't started from it. A hop moves an O or H by over 1.5 Å to another site, or changes what an H is bonded to. It keeps any trapped electrons at every minimum and saddle on its way, and in r²SCAN has a barrier back of at least 0.15 eV. Its barrier is r²SCAN's highest saddle over the start, with no zero-point energy or correction for images. Where it has several, those within 0.1 eV of that one were tested too, and some lower ones, as where its prefactor is large. Its rate adds the waiting time over any of them that lengthens the wait by a quarter or more in some method. An untested one may still be the slowest. A rate is along that one way, and counts no time in any minimum but the start. A hop's end may fall further. A single hop may be undone, so these aren't the activation energies of diffusion. Climbing-image nudged elastic bands (NEBs) ran towards the likeliest neighbouring minima. A saddle was sought at each hump, and any that converged was relaxed down both sides, until saddles, or NEBs with no hump, joined the two ends, or a few rounds had run. The lowest hops found are given, with each sort of end in turn. Rates are from harmonic transition-state theory with quantum modes and no thermal expansion, times Skodje and Truhlar's tunnelling factor for a parabolic barrier. A prefactor is one saddle's rate divided by exp(−barrier/kT), so it includes the zero-point energy, which the barrier leaves out. Every method's rate has r²SCAN's prefactor, in which any other mode within 15 cm⁻¹ of zero counts as 15. The modes are the whole cell's, at the lower cutoff. Structures and charges are r²SCAN's. In, Ga and Zn count as bonded to O within 2.65, 2.35 and 2.5 Å, and to H within 2.45, 2.2 and 2.25. A bond to O is broken or made if it passes that by 0.15 Å on both sides. Coordinates are in Å from the O, the vacant site, the H or the middle of two H.", "film's_making": "The film is modelled by 8 cubic, periodic and stoichiometric cells of 180 atoms, with no surface and no hydrogen of their own. A learned potential cooled each from a melt, at 10 K/ps from 1,900 to 700 K, at no pressure. r²SCAN relaxed the cells to zero pressure, though a cube keeps a shear stress of about 1 GPa, and aged them: it put a vacancy (neutral, and +2) or a proton at each O, or a hydride beside each metal atom, relaxed, undid that and relaxed again, and kept any form that was over 0.04 eV lower with no O–O or metal–metal bond. A wider search can still find lower ones. A sputtered or ALD film isn't made so, and its structure may differ.", "known_errors": "At 34 sites r²SCAN's search was repeated with twice the effort and another seed. Of their 50 lowest barriers, 37 stayed within 0.05 eV. The rest moved by a median of 24%, and three several-fold, mostly as the defect began in another form. At the full cutoff and with opposite finite differences, 12 hops' r²SCAN prefactors moved by 0.08 of a decade (root mean square; 20%), but the harmonic approximation itself wasn't tested. Converged again in cells eight times as large, in r²SCAN at the lower cutoff, 61 barriers moved by 0.10 eV (root mean square; 12% of their mean), and most where the defect rearranges the film widely. Nine more had saddles whose filled level lay over r²SCAN's conduction edge or within 0.3 eV of it, and at least four of those ionised. Even with their electrons kept at the defect, the nine fell by 25% on average (17% in HSE06 at those structures), and two by over 75%. At the same structures, 31 r²SCAN barriers differed in VASP by 0.05 eV (root mean square; 6%). Against the RPA at the same structures, 36 barriers of defects with H were on average 12% lower in r²SCAN, and 7 to 8% in HSE06 and DD-PBE0, while HISS's scattered by 12%. For 24 of bare vacancies, the root mean square difference was 5% in HSE06 and DD-PBE0, 10% in r²SCAN and 14% in HISS. ", "lab_check": "We found no measurement of single hops in a film, or of H⁻'s, so only H⁺'s long-range diffusion was tested. For H⁺ in crystalline In₂O₃, HSE06's diffusivity at 450 °C was 6 times the measured one, within our bar of 30 times, but its activation energy was 44% (0.21 eV) too high, which misses our bar of 25%. In amorphous InGaZnO₄, HSE06's diffusivity (a geometric mean of eight cells) was off from four measured ones by a factor of 12 (from the logarithms' root mean square), within the bar of 30, being about 12 times too low at 100 °C and 19 times too high at 400. Its activation energy was 54% (0.44 eV) over the slope through those four, which misses the bar of 25%, and the other methods' were 46 to 68% over. The search was widened after the first comparison, in which HSE06 had a factor of 14 and 61%. The four are from one study, by way of a later paper's figure, of films rich in H whose ratio we took to be 1:1:1, and don't lie on one line: deuterium's slope up to 200 °C is 0.89 eV, and H's from 300 °C is 1.29. In crystalline ZnO, where we set no bar as measured slopes disagree, HSE06's diffusivity at 300 °C was about 85 times two measured ones, which traps may lower. Models of films' anneals and transistors' drift that were built on like calculations have missed their tests against measurements.", "cell": {"atoms": "In48 Ga24 O108", "side_Å": 13.19, "film's_density_g/cm³": 6.44}, "site": "cell 3, site 146, an O that was chosen at random, apart from its cell's others", "charges": [{"charge": "+1", "start": {"hydrogen_is": "a hydroxyl", "hydrogen": [{"nearest_O_Å": 0.979, "next_O_Å": 2.02, "between_those_O_Å": 2.92, "nearest_O's_metals": "In at 2.18 Å (6 O), Ga at 2.24 Å (6 O), In at 2.25 Å (6 O)", "Bader_charge_e": 0.6}]}, "search": "15 relaxations at neighbouring places, 28 NEBs and 31 saddles", "hops": [{"hop": "the proton moves to another O", "saddles_on_the_way": 1, "H_moves_Å": [1.41], "film's_change": {"furthest_move": "O by 0.40 Å"}, "saddle": {"its_unstable_mode_moves_most": "H", "hydrogen": [{"nearest_O_Å": 1.159, "next_O_Å": 1.33, "between_those_O_Å": 2.41, "nearest_O's_metals": "Ga at 1.96 Å (6 O), In at 2.15 Å (5 O), In at 2.21 Å (6 O)", "Bader_charge_e": 0.62}], "atoms_within_3.5_Å_of_the_moving_H_xyz": "H 0.00 0.00 0.00; O -0.10 0.22 1.13; O -0.55 -0.32 -1.17; Ga -1.76 -0.74 0.72; O 2.43 -0.92 -0.42; O -0.64 -2.47 0.80; In 0.08 2.41 1.36; O -2.65 0.86 0.29; O 1.89 2.07 -0.04; In -1.85 1.33 -1.68; O -0.70 2.80 -0.61; In 1.13 -0.50 2.74; In -0.87 -2.36 -1.69; Ga 3.09 0.67 0.18; In 1.75 -2.80 0.34; O -2.71 -1.92 -0.55; In 1.11 2.51 -2.04", "imaginary_wavenumber_cm⁻¹": 935}, "end": {"hydrogen_is": "a hydroxyl", "hydrogen": [{"nearest_O_Å": 0.985, "next_O_Å": 2.08, "between_those_O_Å": 2.98, "nearest_O's_metals": "Ga at 2.00 Å (6 O), In at 2.24 Å (6 O), In at 2.24 Å (6 O)", "Bader_charge_e": 0.62}]}, "end_over_the_start_eV": {"r²SCAN": 0.46, "HSE06": 0.51, "DD-PBE0": 0.51, "HISS": 0.6, "HSE06, relaxed": 0.5}, "barrier_eV": {"r²SCAN": 0.73, "HSE06": 0.77, "DD-PBE0": 0.78, "HISS": 0.89, "HSE06, relaxed": 0.76}, "barrier's_range_across_methods": {"eV": 0.16, "percent_of_their_mean": 21}, "repeats": [{"method": "r²SCAN in VASP 6.6.1, with its usual PAW potentials (In_d, Ga_d, Zn, O and H), at 600 eV and at the same k-point and structures. Where a filled level lies within 0.5 eV of the conduction edge, the lower of a singlet and a triplet is taken. A charged cell's PBEsol start warns of BRMIX, as it begins from neutral atoms.", "barrier_eV": 0.7}], "zero-point_change_eV": -0.12, "rates": {"100 °C": {"prefactor_THz": 220.0, "log10_of_the_rate_per_second": {"r²SCAN": 4.5, "HSE06": 4.0, "DD-PBE0": 3.8, "HISS": 2.3, "HSE06, relaxed": 4.1}, "range_in_decades": 2.2, "H's_rate_over_D's": 4.4}, "250 °C": {"prefactor_THz": 61.0, "log10_of_the_rate_per_second": {"r²SCAN": 6.8, "HSE06": 6.4, "DD-PBE0": 6.3, "HISS": 5.2, "HSE06, relaxed": 6.5}, "range_in_decades": 1.6, "H's_rate_over_D's": 2.9}, "400 °C": {"prefactor_THz": 32.0, "log10_of_the_rate_per_second": {"r²SCAN": 8.1, "HSE06": 7.8, "DD-PBE0": 7.7, "HISS": 6.9, "HSE06, relaxed": 7.8}, "range_in_decades": 1.2, "H's_rate_over_D's": 2.3}}}, {"hop": "the proton moves to another O", "saddles_on_the_way": 2, "at_the_highest": "H turns on its O", "H_moves_Å": [3.78], "film's_change": {"furthest_move": "In by 0.70 Å", "move_over_0.5_Å": "1 In", "bonds_broken": "1 In–O", "bonds_made": "1 In–O"}, "saddle": {"its_unstable_mode_moves_most": "H", "hydrogen": [{"nearest_O_Å": 0.966, "next_O_Å": 2.42, "between_those_O_Å": 3.19, "nearest_O's_metals": "In at 2.22 Å (5 O), In at 2.40 Å (5 O), In at 2.48 Å (6 O), In at 2.64 Å (6 O)", "Bader_charge_e": 0.54}], "atoms_within_3.5_Å_of_the_moving_H_xyz": "H 0.00 0.00 0.00; O 0.82 -0.28 -0.43; In -2.20 0.39 -0.66; O -1.28 2.05 0.14; In 1.41 -0.16 1.97; O -0.93 0.13 2.34; O -1.95 -1.67 0.45; In 1.93 1.56 -1.01; O 1.99 1.69 1.07; O -1.48 -0.45 -2.36; In 0.51 -0.77 -2.76; O 0.68 -3.19 -0.08; Ga -1.93 1.90 2.06; In 2.56 -2.25 -0.28; O 1.07 1.29 -3.02; Ga -2.65 -0.89 2.06", "imaginary_wavenumber_cm⁻¹": 287}, "end": {"hydrogen_is": "a hydroxyl", "hydrogen": [{"nearest_O_Å": 0.986, "next_O_Å": 1.85, "between_those_O_Å": 2.79, "nearest_O's_metals": "In at 2.27 Å (6 O), In at 2.38 Å (6 O), In at 2.39 Å (5 O)", "Bader_charge_e": 0.59}]}, "end_over_the_start_eV": {"r²SCAN": 0.66, "HSE06": 0.67, "DD-PBE0": 0.67, "HISS": 0.69, "HSE06, relaxed": 0.66}, "barrier_eV": {"r²SCAN": 1.11, "HSE06": 1.09, "DD-PBE0": 1.09, "HISS": 1.07, "HSE06, relaxed": 1.09}, "barrier's_range_across_methods": {"eV": 0.04, "percent_of_their_mean": 4}, "zero-point_change_eV": 0.0, "rates": {"100 °C": {"prefactor_THz": 3.1, "log10_of_the_rate_per_second": {"r²SCAN": -2.5, "HSE06": -2.2, "DD-PBE0": -2.2, "HISS": -2.0, "HSE06, relaxed": -2.2}, "range_in_decades": 0.5, "H's_rate_over_D's": 1.4}, "250 °C": {"prefactor_THz": 3.2, "log10_of_the_rate_per_second": {"r²SCAN": 1.8, "HSE06": 2.0, "DD-PBE0": 2.0, "HISS": 2.2, "HSE06, relaxed": 2.0}, "range_in_decades": 0.4, "H's_rate_over_D's": 1.3}, "400 °C": {"prefactor_THz": 3.4, "log10_of_the_rate_per_second": {"r²SCAN": 4.2, "HSE06": 4.4, "DD-PBE0": 4.4, "HISS": 4.5, "HSE06, relaxed": 4.4}, "range_in_decades": 0.3, "H's_rate_over_D's": 1.3}}}, {"hop": "the proton moves to another O", "saddles_on_the_way": 1, "H_moves_Å": [2.1], "film's_change": {"furthest_move": "In by 0.79 Å", "move_over_0.5_Å": "1 In", "bonds_broken": "2 In–O", "bonds_made": "2 In–O"}, "saddle": {"its_unstable_mode_moves_most": "H", "hydrogen": [{"nearest_O_Å": 1.241, "next_O_Å": 1.32, "between_those_O_Å": 2.55, "nearest_O's_metals": "Ga at 1.90 Å (4 O), In at 2.29 Å (7 O), In at 2.43 Å (6 O)", "Bader_charge_e": 0.6}], "atoms_within_3.5_Å_of_the_moving_H_xyz": "H 0.00 0.00 0.00; O 0.83 0.86 0.32; O -1.03 -0.73 -0.38; Ga 2.44 -0.05 0.76; O 2.02 -1.67 0.11; In 0.39 2.06 -1.59; O -1.04 -0.27 2.41; O -1.34 2.31 0.02; In -0.66 1.74 2.03; In -2.49 0.82 -1.03; Ga -2.19 -1.18 1.33; O 1.56 0.35 -2.40; In 1.73 -1.70 -1.95; O -1.14 1.02 -2.73; In -1.39 -2.82 -1.02; O -3.27 0.34 0.90", "imaginary_wavenumber_cm⁻¹": 1298}, "end": {"hydrogen_is": "a hydroxyl", "hydrogen": [{"nearest_O_Å": 0.976, "next_O_Å": 2.22, "between_those_O_Å": 3.15, "nearest_O's_metals": "Ga at 1.92 Å (4 O), In at 2.35 Å (6 O), In at 2.37 Å (7 O)", "Bader_charge_e": 0.59}]}, "end_over_the_start_eV": {"r²SCAN": 0.76, "HSE06": 0.73, "DD-PBE0": 0.74, "HISS": 0.72, "HSE06, relaxed": 0.74}, "barrier_eV": {"r²SCAN": 1.33, "HSE06": 1.43, "DD-PBE0": 1.45, "HISS": 1.63, "HSE06, relaxed": 1.42}, "barrier's_range_across_methods": {"eV": 0.3, "percent_of_their_mean": 21}, "zero-point_change_eV": -0.15, "rates": {"100 °C": {"prefactor_THz": 1300.0, "log10_of_the_rate_per_second": {"r²SCAN": -2.9, "HSE06": -4.2, "DD-PBE0": -4.5, "HISS": -6.9, "HSE06, relaxed": -4.1}, "range_in_decades": 4.1, "H's_rate_over_D's": 8.0}, "250 °C": {"prefactor_THz": 190.0, "log10_of_the_rate_per_second": {"r²SCAN": 1.5, "HSE06": 0.5, "DD-PBE0": 0.3, "HISS": -1.4, "HSE06, relaxed": 0.6}, "range_in_decades": 2.9, "H's_rate_over_D's": 3.7}, "400 °C": {"prefactor_THz": 84.0, "log10_of_the_rate_per_second": {"r²SCAN": 4.0, "HSE06": 3.2, "DD-PBE0": 3.1, "HISS": 1.7, "HSE06, relaxed": 3.3}, "range_in_decades": 2.3, "H's_rate_over_D's": 2.7}}}]}, {"charge": "−1", "start": {"hydrogen_is": "H on metal", "hydrogen": [{"nearest_O_Å": 2.445, "its_metals": "In at 1.85 Å (5 O), In at 1.94 Å (6 O)", "Bader_charge_e": -0.45}]}, "search": "22 relaxations at neighbouring places, 17 NEBs and 19 saddles", "ionising": "It can give electrons to the conduction band, as it becomes a hydroxyl. In r²SCAN the lowest such way found has its top 0.95 eV over the start. That is only an upper bound, and has no rate, since the band lies well over its true edge at this k-point.", "hops": [{"hop": "H moves among the metals", "saddles_on_the_way": 3, "H_moves_Å": [2.8], "film's_change": {"furthest_move": "O by 1.90 Å", "move_over_0.5_Å": "5 O", "bonds_broken": "6 In–O", "bonds_made": "4 In–O"}, "saddle": {"its_unstable_mode_moves_most": "H", "hydrogen": [{"nearest_O_Å": 2.353, "its_metals": "In at 1.70 Å (3 O)", "Bader_charge_e": -0.31}], "atoms_within_3.5_Å_of_the_moving_H_xyz": "H 0.00 0.00 0.00; In -0.65 -1.11 -1.11; O -1.46 0.79 1.67; O -0.06 2.10 -1.09; O 0.37 -1.85 1.67; Ga -1.13 2.27 0.54; In 1.72 1.05 -1.67; Ga 2.05 -1.34 1.05; O 2.68 0.03 -0.01; O 1.21 -1.04 -2.36; In -0.47 -0.59 3.08; O -1.39 -0.28 -2.86; O -0.97 -3.02 -0.55; O 1.59 0.23 2.97; O 0.32 3.23 1.30", "imaginary_wavenumber_cm⁻¹": 52}, "end": {"hydrogen_is": "H on metal", "hydrogen": [{"nearest_O_Å": 2.247, "its_metals": "In at 1.81 Å (4 O), Ga at 1.92 Å (5 O), In at 2.29 Å (6 O)", "Bader_charge_e": -0.45}]}, "end_over_the_start_eV": {"r²SCAN": 0.42, "HSE06": 0.27, "DD-PBE0": 0.28, "HISS": 0.23, "HSE06, relaxed": 0.26}, "barrier_eV": {"r²SCAN": 0.92, "HSE06": 0.74, "DD-PBE0": 0.73, "HISS": 0.62, "HSE06, relaxed": 0.72}, "barrier's_range_across_methods": {"eV": 0.31, "percent_of_their_mean": 41}, "repeats": [{"method": "r²SCAN in VASP 6.6.1, with its usual PAW potentials (In_d, Ga_d, Zn, O and H), at 600 eV and at the same k-point and structures. Where a filled level lies within 0.5 eV of the conduction edge, the lower of a singlet and a triplet is taken. A charged cell's PBEsol start warns of BRMIX, as it begins from neutral atoms.", "barrier_eV": 0.97}], "zero-point_change_eV": 0.03, "rates": {"100 °C": {"prefactor_THz": 3.5, "log10_of_the_rate_per_second": {"r²SCAN": 0.0, "HSE06": 2.6, "DD-PBE0": 2.6, "HISS": 4.2, "HSE06, relaxed": 2.8}, "range_in_decades": 4.1, "H's_rate_over_D's": 0.9}, "250 °C": {"prefactor_THz": 4.5, "log10_of_the_rate_per_second": {"r²SCAN": 3.7, "HSE06": 5.5, "DD-PBE0": 5.6, "HISS": 6.7, "HSE06, relaxed": 5.7}, "range_in_decades": 3.0, "H's_rate_over_D's": 1.0}, "400 °C": {"prefactor_THz": 5.1, "log10_of_the_rate_per_second": {"r²SCAN": 5.8, "HSE06": 7.2, "DD-PBE0": 7.2, "HISS": 8.1, "HSE06, relaxed": 7.3}, "range_in_decades": 2.3, "H's_rate_over_D's": 1.0}}}, {"hop": "from H on metal to a hydroxyl", "saddles_on_the_way": 3, "H_moves_Å": [2.11], "film's_change": {"furthest_move": "O by 1.25 Å", "move_over_0.5_Å": "2 O and 2 In", "bonds_broken": "5 In–O and 1 Ga–O", "bonds_made": "5 In–O"}, "saddle": {"its_unstable_mode_moves_most": "H", "hydrogen": [{"nearest_O_Å": 1.456, "its_metals": "In at 1.83 Å (4 O)", "Bader_charge_e": 0.06}], "atoms_within_3.5_Å_of_the_moving_H_xyz": "H 0.00 0.00 0.00; O 0.89 -0.80 0.83; In -1.06 -0.04 -1.49; O -0.42 -2.10 -1.36; O -0.09 1.99 1.59; In 0.21 0.13 2.59; Ga 2.70 -0.55 0.32; O -1.87 -0.25 2.19; In 0.77 -2.81 0.10; Ga -0.37 2.97 0.05; O 0.41 2.83 -1.62; O 3.13 0.95 -0.60; In -3.20 0.86 0.93; O 2.71 -2.01 -0.78"}, "end": {"hydrogen_is": "a hydroxyl", "hydrogen": [{"nearest_O_Å": 0.982, "next_O_Å": 2.3, "between_those_O_Å": 2.72, "nearest_O's_metals": "Ga at 2.01 Å (4 O), In at 2.20 Å (6 O), In at 2.21 Å (5 O)", "Bader_charge_e": 0.54}], "trapped_electrons": {"of_the_highest_filled_level": "In with 4 O has 26% (and gains 0.84 e)"}}, "end_over_the_start_eV": {"r²SCAN": 0.27, "HSE06": 0.2, "DD-PBE0": 0.24, "HISS": 0.45, "HSE06, relaxed": 0.18}, "barrier_eV": {"r²SCAN": 1.18, "HSE06": 1.14, "DD-PBE0": 1.16, "HISS": 1.27, "HSE06, relaxed": 1.03}, "barrier's_range_across_methods": {"eV": 0.24, "percent_of_their_mean": 20}, "notes": ["At the end, in r²SCAN and HSE06, the highest filled level lies over the conduction edge or within 0.3 eV of it, so in a larger cell the band may take its electrons.", "It has no rates, as the start or the saddle has another imaginary mode, or the saddle none."]}]}], "note_on_the_runs": "A run of rough relaxations has up to four, with the time of all and the steps of the longest.", "run_times": ["rough r²SCAN relaxations of a search, in our DFT code (181 atoms): 211 s on 8 vCPUs (AMD EPYC).", "rough r²SCAN relaxations of a search, in our DFT code, 9 runs (181 atoms): 239 to 2,069 s each on 4 vCPUs (AMD EPYC, Intel Xeon).", "rough r²SCAN bands, with their saddles and descents, in our DFT code, 41 runs (181 atoms): 84 to 7,968 s each on 8 vCPUs (AMD EPYC, Intel Xeon).", "r²SCAN saddle search and single point, in our DFT code, 6 runs (181 atoms): 224 to 920 s each on 8 vCPUs (AMD EPYC, Intel Xeon).", "single points in HSE06, DD-PBE0, HISS, with the search for lower states, in our DFT code, 10 runs (181 atoms): 45 to 69 s each on one H100.", "HSE06 saddle search and single point, in our DFT code, 5 runs (181 atoms): 33 to 81 s each on one H100.", "r²SCAN relaxation and single point, in our DFT code, 5 runs (181 atoms): 183 to 795 s each on 8 vCPUs (AMD EPYC, Intel Xeon).", "HSE06 relaxation and single point, in our DFT code, 5 runs (181 atoms): 24 to 40 s each on one H100.", "the whole cell's rough r²SCAN force constants, by finite differences, in our DFT code, 8 runs (181 atoms): 225 to 272 s each on one H100.", "rough r²SCAN bands, with their saddles and descents, in our DFT code, 4 runs (181 atoms): 625 to 2,375 s each on 4 vCPUs (AMD EPYC, Intel Xeon).", "single points in r²SCAN, HSE06, DD-PBE0, HISS, with the search for lower states, in our DFT code, 2 runs (181 atoms): 49 to 51 s each on one H100."]}